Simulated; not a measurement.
{"formula": "Co(SH)S", "space_group": "P2_1/m", "property": "band gap", "method": {"name": "HSE06, without phonons or spin–orbit coupling, but for the values that name the coupling", "program": "dft", "known_error": "In our tests on eight compounds of Cr, Fe, Co or Ni without moments, HSE06's gap was always wider than the measured one, by 0.5 to 2.3 eV, about as much as it lay above plain r²SCAN's."}, "notes": ["If this gap lies between the filled and the empty d levels of Co, HSE06 may overstate it, since in pyrite it sets such levels over 1 eV farther apart than GW does (Zhang and Jiang, 2021, Front. Chem. 9, 747972).", "HSE06's band edges were sought on its k-mesh, at points where the ground state's bands lie at or near their edges, and where its own levels pointed to a narrower gap. So a place that symmetry doesn't fix is usually taken from those bands, and is only rough.", "Coordinates of k are in the reciprocal axes of the conventional cell."], "values": {"band_gap_eV": 1.93, "gap_type": "indirect", "valence_top_at": "zone-boundary point k = (0, 0, 0.5)", "conduction_bottom_at": "zone-boundary point k = (0.5, 0, 0)", "least_direct_gap_eV": 2.11, "least_direct_gap_at": "near k = (0.48, 0, −0.08)", "band_gap_with_spin_orbit_eV": 1.93}, "structure": {"cell": {"a": 5.877, "b": 3.361, "c": 6.094, "beta": 107.16}, "sites": [["Co", "2e", 0.2421, 0.25, 0.0017], ["H", "2e", 0.731, 0.25, 0.4254], ["S", "2e", 0.6432, 0.25, 0.1871], ["S", "2e", 0.8601, 0.25, 0.8008]], "relaxed_in": "r²SCAN+rVV10", "starting_structure": "a calculated one from the Alexandria database"}, "ground_state": {"method": "r²SCAN+rVV10", "program": "dft", "energy_above_hull_meV_per_atom": 48, "band_gap_eV": 1.06, "magnetic_order": "none"}, "notes_on_the_results": {"notes": ["Spin–orbit coupling doesn't change the gap in r²SCAN on this structure, and so is taken not to change HSE06's."]}, "run_times": {"this_property": ["HSE06 single point with band energies (8 atoms, 128 k-points, bands at 8 k-points): 16 s on 16 vCPUs (Intel Xeon).", "r²SCAN single point, 2 runs (8 atoms): 7 s (80 k-points) and 17 s (336 k-points) on 4 vCPUs (Intel Xeon).", "r²SCAN single point with band energies, 3 runs (8 atoms, 80 k-points): from 6 s (bands at 40 k-points) to 17 s (bands at 164 k-points) on 4 vCPUs (Intel Xeon), summing to 35 s.", "r²SCAN+SOC single point with band energies (8 atoms, 80 k-points, with a search for the band edges over many further k-points): 8 s on 16 vCPUs (Intel Xeon).", "Together these used 10 vCPU-minutes.", "Of these, the runs added for a study of the band edges with spin–orbit coupling (methods run: r²SCAN, r²SCAN+SOC) used 6.1 vCPU-minutes.", "A calculation may also rest on runs that weren't added for it."]}}